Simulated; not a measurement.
{"formula": "Na4Ca2SiAs4", "space_group": "Cc", "property": "orbital make-up of the electronic states", "method": {"name": "r²SCAN+rVV10, with Löwdin's projections of the states", "program": "our DFT code", "known_error": "In our tests on 61 crystals, our DFT code and VASP agreed within 0.05 eV on a centre and 1 point on a share nine times in ten, but another choice of orbitals often changes a share by 10 to 60% of itself, and typically moves a centre by 0.1 eV, or by 0.3 for an early metal's d and 0.7 for a metal's p."}, "notes": ["Our DFT code projects the states on free atoms' orbitals, made orthogonal by Löwdin's method, and our own script averages over energy, so counts and shares are approximate.", "A shell's centre is the mean energy of the middle 80% of its filled states, over all its element's atoms, and its marks are the means around their 10% and 90% points. Its count includes its share of the bonds, so a formally empty shell has one too.", "Energies are from the valence-band top, and states are counted down to −17 eV. A shell may have gaps between its marks, so its centre is a mean and needn't be a level. Weight in a distant band can pull a mark far out, and the centre too.", "The shares of the highest filled and the lowest empty state are means over any states that are degenerate with them. Those within 0.3 eV can differ, since a flatter band nearby can outweigh that state.", "The empty d shell of Ca is projected on for the shares, and not for the counts.", "The d shell of Ca is wide enough to take in part of the neighbours' states, so its weight in the filled states can be too high."], "caution": "Some of these results are doubtful; see the notes after them.", "structure": {"cell": {"a": 9.344, "b": 16.105, "c": 7.108, "beta": 92.06}, "sites": [["Na", "4a", 0, 0.0726, 0], ["Na", "4a", 0.0787, 0.4241, 0.5484], ["Na", "4a", 0.0781, 0.2353, 0.7102], ["Na", "4a", 0.2939, 0.3538, 0.0251], ["Ca", "4a", 0.2853, 0.0235, 0.7065], ["Ca", "4a", 0.5016, 0.2383, 0.711], ["Si", "4a", 0.293, 0.1662, 0.3235], ["As", "4a", 0.0804, 0.0956, 0.4136], ["As", "4a", 0.2853, 0.3044, 0.429], ["As", "4a", 0.2912, 0.1626, 0.988], ["As", "4a", 0.4966, 0.0936, 0.4476]], "relaxed_in": "r²SCAN+rVV10", "starting_structure": "a calculated one from the Materials Project"}, "values": {"filled_shells": {"Si 3p": {"electrons_per_atom": 2.6, "centre_eV": null, "lower_mark_eV": null, "upper_mark_eV": -2.5}, "As 4s": {"electrons_per_atom": 1.7, "centre_eV": -9.79, "lower_mark_eV": -11.4, "upper_mark_eV": -5.7}, "As 4p": {"electrons_per_atom": 4.5, "centre_eV": -1.6, "lower_mark_eV": -3.8, "upper_mark_eV": -0.4}}, "shares_within_0.3_eV_of_the_valence_band_top_percent": {"As 4p": 89, "Ca 3d": 6, "the rest": 4}, "shares_within_0.3_eV_of_the_conduction_band_bottom_percent": {"As 4p": 15, "As 4s": 9, "Ca 3d": 7, "Si 3p": 5, "the rest": 64}, "shares_of_the_highest_filled_state_percent": {"As 4p": 93, "Ca 3d": 3, "the rest": 3}, "shares_of_the_lowest_empty_state_percent": {"As 4s": 12, "As 4p": 10, "Ca 3d": 6, "Si 3p": 5, "the rest": 67}}, "ground_state": {"method": "r²SCAN+rVV10", "program": "our DFT code", "energy_above_hull_meV_per_atom": 0, "magnetic_order": "none"}, "notes_on_the_results": {"notes": ["Part of Si 3p lies far down, among the s bands, which pull its lower mark down to −10.0 eV, and can pull its centre too, which comes out at −5.03 eV, so neither is given as a value.", "The rest of the states lies in shells that aren't named, such as most elements' outer s, or in no orbital, as between the atoms. At the conduction-band bottom it is so large that the named shells are a poor description. Most metals' empty p shells aren't projected on, so their neighbours' counts and shares take in part of that weight.", "The remaining notes are on the crystal's structure and ground state.", "At its size, the gap in r²SCAN+rVV10 is typically 20 to 40% too narrow, by our tests, and can be under half the real one."]}, "run_times": {"this_property": ["Our DFT code, r²SCAN+rVV10 single point with density of states, 2 runs (22 atoms, 4×4×4 k-mesh, 392-point k-mesh for the density of states): 3.3 to 4.0 min each on 16 vCPUs (Intel Xeon).", "Of these, the runs added for the analysis of the shells (methods run: r²SCAN+rVV10) used 53 vCPU-minutes.", "Of these, the runs added for the analysis of the band edges (methods run: r²SCAN+rVV10) used 64 vCPU-minutes.", "A calculation may also rest on runs that weren't added for it."]}}